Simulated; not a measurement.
{"film": "amorphous In–Zn oxide (In:Zn = 1:1)", "defect": "a proton", "series": "Protons in whole cells of amorphous In–Ga–Zn oxides, from film to film", "method": "Plane-wave PAW DFT in our DFT code, at the one k-point (¼, ¼, ¼) and at the film's own fixed lattice. r²SCAN found the structures, with the middle of a smooth cutoff at 330 eV in the searches and then at 540 eV. HSE06, DD-PBE0 and HISS are single points at those structures, at 510 eV. DD-PBE0 has 1/ε∞ = 0.248 of exact exchange, by the film's calculated ε∞, and HISS is a double range-separated hybrid. An even number of electrons was relaxed without spin, and then tested for a lower magnetic state in r²SCAN, but not in the hybrids. \"HSE06, relaxed\" has each structure converged again in HSE06. The search alone was at the k-point (½, ½, ½). A site is named by the metals about its O in the perfect film. The proton was relaxed from three starts on every O, and from more on the lower ones, with no anneal of the film. The hydride was relaxed in holes throughout the cell, and again about the lowest. A minimum or a hop wasn't kept if its atoms that move over 0.5 Å are 20 or more, and form a chain across the cell, and so join their own images. A glass can relax for good when it's disturbed. So at low or limiting minima the defect was undone and the film relaxed, and any gain of over 0.05 eV was added back there, and at each minimum that is nearer to that film than to the first. That test can miss a gain, so a low site may still owe some of its depth to one. It can also find a gain that a form hadn't taken, which puts that form too high. At −1, H was also searched throughout the cell as a hydroxyl beside two electrons that metals trap, mostly by drawing two metals together as the O between them made way. That search was at (¼, ¼, ¼), and passed over any form whose undoing left the glass itself lower. Each such form has its own correction for images. It had no hops, so how fast it arises is unknown. Hops between those minima were then tried in rounds, the likeliest to carry the flow first, by nudged elastic bands or from guessed saddles, and each saddle was converged and relaxed down both sides. It gets the lesser of their gains, and lies no lower than either. A converged elastic band also joins its own ends, at its top, and a low one that failed to was run longer, with twice the images. A band can step over a narrow saddle or a gain, or pass through a minimum or a hop that spans the cell, and so may join its ends too low. The search paired only minima whose O lie within 3.5 Å in the perfect film, and tried at most two hops between two O. But the film can shift two O together, so a last stage also allowed pairs whose O lie further apart, and any hop that was guessed to be low. It tried those that were likely to lower the way across, in up to six rounds. The long-range barrier is the top of the lowest way that was found from a site to its own periodic image, over the cell's lowest site, without the zero-point energy. The diffusivity D is that of one defect in equilibrium on the whole periodic network, as the mean of three axes. The search aims at the lowest way in any direction, so D is often that of one channel, which repeats from cell to cell. Rates are from harmonic transition-state theory with quantum modes and no thermal expansion, times Skodje and Truhlar's tunnelling factor for a parabolic barrier. A prefactor is one saddle's rate divided by exp(−barrier/kT), so it includes the zero-point energy, which the barrier leaves out. Every method's rate has r²SCAN's prefactor, in which any other mode within 15 cm⁻¹ of zero counts as 15. The modes are the whole cell's, at the search's settings. A site's share of the time includes its vibrations' free energy, and a rate from the lowest site counts only for that site's share. Only the sites and saddles that matter most were converged at 540 eV, and have their own hybrids and modes. The rest keep the search's energies, moved as those moved on average, though a hybrid can reorder them by a few tenths of an eV. A linear fit of ours, of the hybrids' energies to interatomic distances, then picked any further minima of charge +1 that a hybrid might put under the lowest, and up to three of those were converged too. One was passed over if it lay in another relaxed film, or if its own or a neighbour's undoing showed a gain in r²SCAN, or by that fit one of over half its depth in a hybrid. No value is the fit's. It also picked saddles to converge, where their assumed heights made a hybrid's way across seem too low or too high. A step's free energy is never taken as lower than that of either end. Where unconverged minima more than halved D in that way, the weightiest were converged too. A missed hop would make D too low, and a missed deeper site too high. A real film also has rarer and deeper sites than one cell, and other defects that trap, so fewer defects should move more slowly there. A formation energy has the Fermi level at the same method's conduction edge, with the atoms at rest, counts O from ½O₂ and H from ½H₂, and has Kumagai and Oba's correction for a charge's images, as the mean over the cell's converged structures at that charge. The level is the Fermi level at which the lowest forms that were found at the two charges tie, wherever they lie in the cell. It's counted from that edge, so one in the gap is negative. D at the edge is for the Fermi level at the conduction edge, if the proton freely becomes the cell's lowest hydride or, where that was searched, its lowest hydroxyl beside two trapped electrons, which are assumed not to move. It counts H's own three modes in each. A hydride can in fact hop, which may raise it by several decades where the (+1/−1) level is in the gap, while a lower form at −1 would lower it. In, Ga and Zn count as bonded to O within 2.65, 2.35 and 2.5 Å, and to H within 2.45, 2.2 and 2.25. A bond to O is broken or made if it passes that by 0.15 Å on both sides.", "film's_making": "The film is modelled by 7 cubic, periodic and stoichiometric cells of 162 atoms, with no surface and no hydrogen of their own. A learned potential cooled each from a melt, at 10 K/ps from 1,900 to 700 K, at no pressure. 5 more of this film's cells were dropped for beginning to crystallise. r²SCAN relaxed the cells to zero pressure, though a cube keeps a shear stress of about 1 GPa, and aged them: it put a vacancy (neutral, and +2) or a proton at each O, or a hydride beside each metal atom, relaxed, undid that and relaxed again, and kept any form that was over 0.04 eV lower with no O–O or metal–metal bond. A wider search can still find lower ones. A sputtered or ALD film isn't made so, and its structure may differ.", "known_errors": "In six cells of different compositions, r²SCAN's search went on with more starts at every O and about 70% more hops, but within its limits on which minima it pairs. That moved the barrier by at most 0.04 eV (3%), and D at 300 °C by at most 0.4 of a decade. An anneal by a learned potential, of 32 ps at up to 900 K, then led to a deeper site in two, by 0.12 and 0.18 eV (9 and 15% of the barrier, and about a decade in D), or in all six, by up to 0.5, if changes that span the cell count. In 14 cells the lowest site and the two weightiest saddles were converged again in a cell eight times as large, in r²SCAN at the lower cutoff and with no new search. The heights of 27 saddles moved by 0.12 eV (root mean square; 9% of the mean barrier), and by up to 0.3, while 1 didn't converge. None of those cells was of lowered density. Some of a site's depth in a hybrid may be a gain of the film's that r²SCAN lacks. The remaining tests were of single hops in such films. At the full cutoff and with opposite finite differences, 12 hops' r²SCAN prefactors moved by 0.08 of a decade (root mean square; 20%), but the harmonic approximation itself wasn't tested. At the same structures, 31 r²SCAN barriers differed in VASP by 0.05 eV (root mean square; 6%). Against the RPA at the same structures, 36 barriers of defects with H were on average 12% lower in r²SCAN, and 7 to 8% in HSE06 and DD-PBE0, while HISS's scattered by 12%. For 24 of bare vacancies, the root mean square difference was 5% in HSE06 and DD-PBE0, 10% in r²SCAN and 14% in HISS.", "lab_check": "For H⁺ in crystalline In₂O₃, HSE06's diffusivity at 450 °C was 6 times the measured one, within our bar of 30 times, but its activation energy was 44% (0.21 eV) too high, which misses our bar of 25%. In amorphous InGaZnO₄, HSE06's diffusivity (a geometric mean of eight cells) was off from four measured ones by a factor of 12 (from the logarithms' root mean square), within the bar of 30, being about 12 times too low at 100 °C and 19 times too high at 400. Its activation energy was 54% (0.44 eV) over the slope through those four, which misses the bar of 25%, and the other methods' were 46 to 68% over. The search was widened after the first comparison, in which HSE06 had a factor of 14 and 61%. The four are from one study, by way of a later paper's figure, of films rich in H whose ratio we took to be 1:1:1, and don't lie on one line: deuterium's slope up to 200 °C is 0.89 eV, and H's from 300 °C is 1.29. In crystalline ZnO, where we set no bar as measured slopes disagree, HSE06's diffusivity at 300 °C was about 85 times two measured ones, which traps may lower. Models of films' anneals and transistors' drift that were built on like calculations have missed their tests against measurements.", "cell": {"name": "cell 2", "atoms": "In36 Zn36 O90", "side_Å": 12.77, "film's_density_g/cm³": 6.32, "defects_per_cm³": "5e+20"}, "search": "408 relaxations and 376 tried hops (16 of them in the last stage) gave 365 minima and 238 saddles that were kept. Of those, 5 sites and 12 tops were converged at 540 eV and kept, which in r²SCAN at 300 °C have 98% of the defect's time and 64% of the resistance. The main ones are given.", "lowest_sites": [{"site": "O 134 (InZn3)", "hydrogen": [{"nearest_O_Å": 0.977, "next_O_Å": 1.94, "between_those_O_Å": 2.76, "nearest_O's_metals": "Zn at 1.97 Å (4 O), Zn at 2.02 Å (4 O), In at 2.46 Å (6 O)", "Bader_charge_e": 0.6}], "film's_change": {"furthest_move": "Zn by 0.83 Å", "move_over_0.5_Å": "3 Zn and 1 O", "bonds_broken": "3 Zn–O", "bonds_made": "2 Zn–O"}, "over_the_lowest_eV": {"r²SCAN": 0.0, "HSE06": 0.0, "DD-PBE0": 0.0, "HISS": 0.05, "HSE06, relaxed": 0.0}, "share_of_the_defect's_time_in_r²SCAN": {"100 °C": "10%", "400 °C": "6%"}}, {"site": "O 134 (InZn3)", "hydrogen": [{"nearest_O_Å": 0.976, "next_O_Å": 1.94, "between_those_O_Å": 2.76, "nearest_O's_metals": "Zn at 1.97 Å (4 O), Zn at 2.02 Å (4 O), In at 2.46 Å (6 O)", "Bader_charge_e": 0.6}], "film's_change": {"furthest_move": "Zn by 0.81 Å", "move_over_0.5_Å": "3 Zn and 1 O", "bonds_broken": "4 Zn–O", "bonds_made": "2 Zn–O"}, "over_the_lowest_eV": {"r²SCAN": 0.0, "HSE06": 0.0, "DD-PBE0": 0.0, "HISS": 0.0, "HSE06, relaxed": 0.0}, "share_of_the_defect's_time_in_r²SCAN": {"100 °C": "9%", "400 °C": "6%"}}, {"site": "O 134 (InZn3)", "hydrogen": [{"nearest_O_Å": 0.988, "next_O_Å": 1.77, "between_those_O_Å": 2.75, "nearest_O's_metals": "Zn at 1.98 Å (4 O), Zn at 2.12 Å (4 O), Zn at 2.13 Å (4 O)", "Bader_charge_e": 0.6}], "film's_change": {"furthest_move": "Zn by 0.58 Å", "move_over_0.5_Å": "1 Zn and 1 O", "bonds_broken": "1 In–O and 2 Zn–O", "bonds_made": "1 Zn–O"}, "over_the_lowest_eV": {"r²SCAN": 0.05, "HSE06": 0.13, "DD-PBE0": 0.13, "HISS": 0.27, "HSE06, relaxed": 0.11}, "share_of_the_defect's_time_in_r²SCAN": {"100 °C": "69%", "400 °C": "64%"}}], "lowest_way_across_in_r²SCAN": {"steps": 36, "sites": "O 154 (In2Zn2), O 108 (In3), O 119 (InZn3), O 85 (InZn3), O 84 (In3Zn), O 117 (In2Zn2), O 132 (In3Zn), O 134 (InZn3), O 147 (InZn2), O 109 (InZn2), O 88 (In2Zn2), O 97 (InZn2), O 106 (In2Zn2), O 154 (In2Zn2)"}, "limiting_steps": [{"step": "the proton moves to another O", "top": "a saddle", "sites": ["In2Zn2", "In2Zn"], "H_moves_Å": 3.63, "film's_change": {"furthest_move": "Zn by 0.90 Å", "move_over_0.5_Å": "1 Zn, 4 O and 1 In", "bonds_broken": "4 Zn–O", "bonds_made": "4 Zn–O"}, "hydrogen": [{"nearest_O_Å": 1.221, "next_O_Å": 1.23, "between_those_O_Å": 2.42, "nearest_O's_metals": "In at 2.09 Å (5 O), Zn at 2.15 Å (5 O), In at 2.31 Å (6 O)", "Bader_charge_e": 0.58}], "atoms_within_3.5_Å_of_the_moving_H_xyz": "H 0.00 0.00 0.00; O -0.17 1.14 0.41; O 0.14 -0.95 -0.77; In -0.34 0.94 -1.88; Zn -1.47 -1.21 0.98; Zn 1.01 0.58 2.11; O -0.12 -1.01 2.30; O 2.56 -0.20 1.00; In 2.51 -0.78 -1.01; In -1.85 1.83 1.44; O 1.80 0.78 -2.31; Zn -0.92 -1.95 -2.22; O -2.45 0.59 -1.83; O -2.94 -0.01 1.45", "imaginary_wavenumber_cm⁻¹": 1018, "over_the_lowest_site_eV": {"r²SCAN": 1.28, "HSE06": 1.35, "DD-PBE0": 1.36, "HISS": 1.49, "HSE06, relaxed": 1.31}, "prefactor_from_r²SCAN's_lowest_site_THz": {"100 °C": 1200.0, "200 °C": 460.0, "300 °C": 260.0, "400 °C": 180.0}, "share_of_the_network's_resistance_in_r²SCAN": {"100 °C": "24%", "400 °C": "24%"}}, {"step": "the proton moves to another O", "top": "a saddle", "sites": ["In2Zn2", "In2Zn2"], "H_moves_Å": 1.56, "film's_change": {"furthest_move": "In by 0.60 Å", "move_over_0.5_Å": "1 In and 1 Zn", "bonds_broken": "1 Zn–O", "bonds_made": "1 In–O"}, "hydrogen": [{"nearest_O_Å": 1.175, "next_O_Å": 1.27, "between_those_O_Å": 2.43, "nearest_O's_metals": "Zn at 1.95 Å (3 O), In at 2.14 Å (5 O), In at 2.29 Å (6 O)", "Bader_charge_e": 0.62}], "atoms_within_3.5_Å_of_the_moving_H_xyz": "H 0.00 0.00 0.00; O -0.12 0.92 -0.72; O 0.40 -1.02 0.64; Zn 0.92 -0.22 -1.89; In 1.22 -0.08 2.40; In -1.41 -2.21 0.93; O 0.24 1.78 2.13; In 1.08 2.64 0.22; O 2.68 1.25 0.33; Zn -1.65 1.05 2.28; O -1.69 -2.28 -1.07; Zn 1.97 -2.26 0.52; O -2.09 -0.80 2.23; In -1.24 2.05 -2.15; O 0.31 -1.48 -3.13", "imaginary_wavenumber_cm⁻¹": 792, "over_the_lowest_site_eV": {"r²SCAN": 1.13, "HSE06": 1.22, "DD-PBE0": 1.23, "HISS": 1.3, "HSE06, relaxed": 1.23}, "prefactor_from_r²SCAN's_lowest_site_THz": {"100 °C": 16.0, "200 °C": 7.5, "300 °C": 4.7, "400 °C": 3.3}, "share_of_the_network's_resistance_in_r²SCAN": {"100 °C": "20%", "400 °C": "5%"}, "sets_the_barrier_in": ["r²SCAN", "HSE06", "DD-PBE0", "HSE06, relaxed"]}, {"step": "the proton moves to another O", "top": "a saddle", "sites": ["In2Zn2", "InZn3"], "H_moves_Å": 1.19, "film's_change": {"furthest_move": "Zn by 0.19 Å"}, "hydrogen": [{"nearest_O_Å": 1.221, "next_O_Å": 1.26, "between_those_O_Å": 2.48, "nearest_O's_metals": "Zn at 1.99 Å (4 O), Zn at 2.03 Å (4 O), In at 2.14 Å (5 O)", "Bader_charge_e": 0.6}], "atoms_within_3.5_Å_of_the_moving_H_xyz": "H 0.00 0.00 0.00; O 0.21 0.86 -0.85; O -0.24 -0.92 0.83; Zn -1.69 0.34 1.33; In 1.77 -0.47 -1.45; O 2.42 -0.29 0.61; Zn -1.43 1.34 -1.95; O -2.03 -0.44 -1.92; In 1.14 -0.88 2.49; Zn -0.14 -2.87 0.15; Zn 0.83 2.74 -0.68; O 0.84 -2.36 -1.56; O -1.01 1.89 2.44; O -2.89 1.58 0.17", "imaginary_wavenumber_cm⁻¹": 1068, "over_the_lowest_site_eV": {"r²SCAN": 1.16, "HSE06": 1.28, "DD-PBE0": 1.3, "HISS": 1.51, "HSE06, relaxed": 1.3}, "prefactor_from_r²SCAN's_lowest_site_THz": {"100 °C": 160.0, "200 °C": 57.0, "300 °C": 30.0, "400 °C": 20.0}, "share_of_the_network's_resistance_in_r²SCAN": {"100 °C": "13%", "400 °C": "7%"}}, {"step": "the proton moves to another O", "top": "a saddle", "sites": ["InZn3", "In2Zn2"], "H_moves_Å": 1.31, "film's_change": {"furthest_move": "O by 0.45 Å", "bonds_made": "2 Zn–O"}, "hydrogen": [{"nearest_O_Å": 1.162, "next_O_Å": 1.33, "between_those_O_Å": 2.43, "nearest_O's_metals": "Zn at 2.09 Å (4 O), In at 2.11 Å (5 O), Zn at 2.22 Å (5 O), Zn at 2.45 Å (5 O)", "Bader_charge_e": 0.58}], "atoms_within_3.5_Å_of_the_moving_H_xyz": "H 0.00 0.00 0.00; O 0.81 -0.09 0.82; O -0.66 -0.39 -1.09; Zn 0.75 -1.71 -0.49; Zn -0.09 2.19 0.89; Zn 2.53 0.83 -0.25; O 1.32 2.42 -0.35; In 0.08 -0.41 2.78; In -2.38 0.87 -1.56; O -0.49 -2.97 0.27; In -2.27 -1.93 0.61; O -1.66 2.60 -0.35; O 2.15 0.30 -2.25; O -0.94 1.70 2.50; O -3.16 0.00 0.34; In 0.23 -0.04 -3.21; O -1.91 -0.96 2.54; O -0.76 1.75 -2.87", "imaginary_wavenumber_cm⁻¹": 850, "over_the_lowest_site_eV": {"r²SCAN": 1.24, "HSE06": 1.34, "DD-PBE0": 1.34, "HISS": 1.43, "HSE06, relaxed": 1.35}, "prefactor_from_r²SCAN's_lowest_site_THz": {"100 °C": 25.0, "200 °C": 12.0, "300 °C": 8.0, "400 °C": 5.9}, "share_of_the_network's_resistance_in_r²SCAN": {"100 °C": "1%", "400 °C": "2%"}, "sets_the_barrier_in": ["HISS"]}], "long-range_barrier_eV": {"r²SCAN": 1.14, "HSE06": 1.22, "DD-PBE0": 1.23, "HISS": 1.43, "HSE06, relaxed": 1.23}, "its_range_across_methods": {"eV": 0.3, "percent_of_their_mean": 24}, "that_barrier_plus_the_lowest_site's_formation_energy_eV": {"r²SCAN": -0.32, "HSE06": -0.14, "DD-PBE0": 0.15, "HISS": 0.26, "HSE06, relaxed": -0.09}, "level_(+1/−1)_between_the_lowest_forms,_with_H⁻_alone_at_−1,_from_the_conduction_edge_eV": {"r²SCAN": 1.23, "HSE06": 1.13, "DD-PBE0": 0.83, "HISS": 0.84, "HSE06, relaxed": 1.07}, "that_level_with_the_lower_of_H⁻_and_a_hydroxyl_beside_two_trapped_electrons_eV": {"r²SCAN": 0.81, "HSE06": 0.69, "DD-PBE0": 0.41, "HISS": 0.5, "HSE06, relaxed": 0.65}, "methods_agree_on_that_one's_sign": true, "note_on_it": "In r²SCAN, HSE06 and relaxed HSE06 it rests on a shallow trap, whose electrons the band may take in a larger cell.", "diffusivity": {"100 °C": {"log10_of_D_in_cm²/s": {"r²SCAN": -16.6, "HSE06": -17.1, "DD-PBE0": -17.2, "HISS": -19.1, "HSE06, relaxed": -16.9}, "range_in_decades": 2.5, "log10_of_D_at_the_edge": "the same", "proton's_over_deuteron's_in_r²SCAN": 3.4}, "200 °C": {"log10_of_D_in_cm²/s": {"r²SCAN": -13.6, "HSE06": -13.9, "DD-PBE0": -14.0, "HISS": -15.3, "HSE06, relaxed": -13.9}, "range_in_decades": 1.7, "log10_of_D_at_the_edge": "the same", "proton's_over_deuteron's_in_r²SCAN": 2.6}, "300 °C": {"log10_of_D_in_cm²/s": {"r²SCAN": -11.7, "HSE06": -11.9, "DD-PBE0": -11.9, "HISS": -12.8, "HSE06, relaxed": -11.9}, "range_in_decades": 1.2, "log10_of_D_at_the_edge": "the same", "proton's_over_deuteron's_in_r²SCAN": 2.1}, "400 °C": {"log10_of_D_in_cm²/s": {"r²SCAN": -10.3, "HSE06": -10.4, "DD-PBE0": -10.5, "HISS": -11.1, "HSE06, relaxed": -10.5}, "range_in_decades": 0.8, "log10_of_D_at_the_edge": "the same", "proton's_over_deuteron's_in_r²SCAN": 1.8}}, "Arrhenius_fit_of_D": {"activation_energy_eV": {"r²SCAN": 1.04, "HSE06": 1.11, "DD-PBE0": 1.12, "HISS": 1.32, "HSE06, relaxed": 1.08}, "log10_of_D0_in_cm²/s": {"r²SCAN": -2.5, "HSE06": -2.1, "DD-PBE0": -2.1, "HISS": -1.3, "HSE06, relaxed": -2.4}}, "notes": ["The defect was undone at 72 minima of charge +1, and the film gained under 0.05 eV at each."], "run_times": ["rough r²SCAN relaxations of a search, in our DFT code, 78 runs (162 atoms): 41 to 226 s each on 4 vCPUs (AMD EPYC, Intel Xeon).", "rough r²SCAN searches for saddles, from guesses or nudged elastic bands, with their descents, in our DFT code, 120 runs (163 atoms): 353 to 2,964 s each on 4 vCPUs (AMD EPYC, Intel Xeon).", "rough r²SCAN nudged elastic bands with twice the images, and their saddles and descents, in our DFT code (163 atoms): 372 s on 8 vCPUs (AMD EPYC).", "rough r²SCAN searches for saddles, from guesses or nudged elastic bands, with their descents, in our DFT code, 16 runs (163 atoms): 43 to 381 s each on 8 vCPUs (AMD EPYC, Intel Xeon).", "r²SCAN relaxation and single point, in our DFT code, 5 runs (163 atoms): 14 to 24 s each on one H200.", "single points in HSE06, DD-PBE0, HISS, with the search for lower states, in our DFT code, 17 runs (163 atoms): 38 to 77 s each on one H200.", "HSE06 relaxation and single point, in our DFT code, 5 runs (163 atoms): 24 to 32 s each on one H200.", "the whole cell's rough r²SCAN force constants, by finite differences, in our DFT code, 17 runs (163 atoms): 120 to 186 s each on one H200.", "r²SCAN saddle search and single point, in our DFT code, 12 runs (163 atoms): 13 to 27 s each on one H200.", "HSE06 saddle search and single point, in our DFT code, 12 runs (163 atoms): 26 to 55 s each on one H200.", "the molecule H₂ in each method, in our DFT code (2 atoms): 56 s on one H200."]}